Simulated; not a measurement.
{"formula": "Cs4CeY3S8", "space_group": "R-3m", "property": "electric field gradients and quadrupole couplings", "method": {"name": "r²SCAN+rVV10", "program": "dft", "known_error": "In our tests on 74 crystals, none a known magnet or with a U, 83 quadrupole couplings lay typically 10% from the measured ones, but small ones can be far off, and in four salts with nearly degenerate d orbitals Fe's Mössbauer splittings were mostly 1.6 to 3 times too large."}, "notes": ["The gradients are for atoms at rest. Vzz is the tensor's principal value of largest size. A coupling is the size of eQVzz/h, for the isotope's tabulated quadrupole moment Q (Stone, IAEA, INDC(NDS)-0833, 2021). A site's number counts its element's sites in the structure's order.", "Spin–orbit coupling is left out, which can move the gradients at and beside Ce. In our tests it moved some heavy elements' by next to nothing, and Bi's in Bi₂Se₃ by over half.", "The gradients are those of the magnetic state, whose order, uneven filling of the orbitals or slight distortion can give a site a gradient or an asymmetry that the structure's symmetry forbids. Where it makes a site's atoms differ, the largest is given. An NQR line leaves out the hyperfine field of that order, which would split it.", "The remaining notes are on the crystal's structure and ground state.", "r²SCAN leaves the 4f electron of trivalent Ce at the Fermi level, which can make an insulator a metal. A partly filled 4f shell has several states in r²SCAN, and a calculation can end in one that is up to 0.1 eV per atom above the lowest.", "Beside the open 4f shell of trivalent Ce, Eu or Yb, the gap in r²SCAN+rVV10 usually opens at the 4f levels, and was 4 to 8 times too narrow in our tests on five oxides.", "r²SCAN+rVV10 can choose the wrong magnetic order, or give one to a crystal that really has none."], "caution": "The crystal's structure or ground state is in some doubt; see the notes after the results.", "structure": {"cell": {"a": 8.223, "c": 24.068}, "sites": [["Cs", "3a", 0, 0, 0], ["Cs", "9e", 0.5, 0, 0], ["Ce", "3b", 0, 0, 0.5], ["Y", "9d", 0.5, 0, 0.5], ["S", "6c", 0, 0, 0.2275], ["S", "18h", 0.1623, 0.8377, 0.1051]], "relaxed_in": "r²SCAN+rVV10", "starting_structure": "a calculated one from the Alexandria database"}, "values": {"sites": {"Cs1": {"Vzz_1e21_V_per_m2": -18.6, "asymmetry": 0.0, "isotope": "133Cs", "quadrupole_coupling_size_MHz": 1.54, "highest_NQR_line_MHz": 0.331}, "Cs2": {"Vzz_1e21_V_per_m2": -16.5, "asymmetry": 0.05, "isotope": "133Cs", "quadrupole_coupling_size_MHz": 1.37, "highest_NQR_line_MHz": 0.294}, "Ce": {"Vzz_1e21_V_per_m2": null}, "Y": {"Vzz_1e21_V_per_m2": 2.58, "asymmetry": 0.21}, "S1": {"Vzz_1e21_V_per_m2": -0.65, "asymmetry": 0.0, "Vzz_axis": "along c", "isotope": "33S", "quadrupole_coupling_size_MHz": 1.09, "highest_NQR_line_MHz": 0.545}, "S2": {"Vzz_1e21_V_per_m2": -1.27, "asymmetry": 0.41, "Vzz_axis": "towards a neighbouring Ce", "isotope": "33S", "quadrupole_coupling_size_MHz": 2.14, "highest_NQR_line_MHz": 1.1}}}, "ground_state": {"method": "r²SCAN+rVV10", "program": "dft", "energy_above_hull_meV_per_atom": 7, "magnetic_order": "ferromagnetic", "kind_of_order_is_decided_in_this_method": false}, "notes_on_the_results": {"notes": ["In 10²¹ V/m², Vzz comes out as +5.67 (asymmetry 0.00) at Ce. That isn't given as a value, since the f shell may be partly filled, and this calculation can't be relied on for which of its orbitals are filled.", "By Löwdin's projections, S1's p orbital along the axis of Vzz holds 1.60 electrons, and the two across it 1.61 each on average; S2's p orbital along the axis of Vzz holds 1.59 electrons, and the two across it 1.60 each on average. These counts move charge from anions to cations, so they compare only between sites with like neighbours, and to about 0.03 electron. In our tests an imbalance of under 0.2 electron followed the gradient poorly.", "The remaining notes are on the crystal's structure and ground state.", "The magnetic order is undecided, since the lowest states are too close to rank with confidence. The spins lie 8.2 Å or more apart and hardly couple, so they would be paramagnetic at all but the lowest temperatures."]}, "run_times": {"this_property": ["r²SCAN+rVV10 single point with electric field gradients (16 atoms, 108 k-points, spin-polarised): 36 s on 16 vCPUs (Intel Xeon).", "r²SCAN+rVV10 single point (16 atoms, 108 k-points, spin-polarised): 37 s on 16 vCPUs (Intel Xeon).", "Together these used 19 vCPU-minutes."]}}